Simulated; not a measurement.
{"formula": "ScFe3C", "space_group": "Pm-3m", "property": "plasma frequency and Fermi velocity", "method": {"name": "r²SCAN", "program": "The DFT code and BoltzTraP2 26.3.1", "known_error": "In our tests on 28 metals, its plasma frequencies missed the measured ones by 13% in the median and were mostly too high, most of all in the magnets Fe and FeSn, at 1.7 and 2.6 times the measured."}, "notes": ["BoltzTraP2 interpolated the bands from 189 irreducible k-points. The sums over the Fermi surface are at 300 K, without spin–orbit coupling, averaged over magnetic domains. The plasma frequency is Drude's, unscreened. All electrons are taken to have one mean free path λ, which isn't calculated. Correlations that make electrons heavier are left out.", "These are the figures of the magnetic order that is given, and can change much with that order.", "The remaining notes are on the crystal's structure and ground state.", "r²SCAN puts the magnetic metals Cr, Fe and Co too low in energy beside many of their compounds, so one that has been made can seem unstable, most of all where that element is among its competing phases.", "A non-collinear magnetic order, of which none was calculated, may be lower.", "r²SCAN can give a metal moments that are too large, or that the real one lacks, and can choose the wrong order."], "caution": "The crystal's structure or ground state is in some doubt; see the notes after the results.", "structure": {"cell": {"a": 3.915}, "sites": [["Sc", "1a", 0, 0, 0], ["Fe", "3c", 0, 0.5, 0.5], ["C", "1b", 0.5, 0.5, 0.5]], "relaxed_in": "r²SCAN", "starting_structure": "a calculated one from the Alexandria database"}, "values": {"plasma_frequency_eV": 2.74, "rms_fermi_velocity_1e5_m_per_s": 2.28, "resistivity_times_mean_free_path_1e-16_ohm_m2": 16.2}, "ground_state": {"method": "r²SCAN", "program": "dft", "energy_above_hull_meV_per_atom": 243, "magnetic_order": "antiferromagnetic", "kind_of_order_is_decided_in_this_method": false}, "notes_on_the_results": {"notes": ["On their own k-mesh, these sums have 0.66 states per eV and atom at the Fermi level.", "The remaining notes are on the crystal's structure and ground state.", "The magnetic order is undecided, since the lowest states are too close to rank with confidence.", "In its magnetic order, a distortion strains the crystal by up to 2.5%, which is averaged out in the structure that is given."]}, "run_times": {"this_property": ["r²SCAN single point with band energies, 3 runs (10 atoms, 9×9×9 k-mesh, spin-polarised): from 13 s (bands at 85 k-points) to 22 s (bands at 320 k-points) on 16 vCPUs (AMD EPYC), summing to 49 s.", "BoltzTraP2, band interpolation and Boltzmann transport, 2 runs (10 atoms, 16 bands): 6 s (189 irreducible k-points) and 8 s (85 irreducible k-points) on 4 vCPUs (AMD EPYC).", "Together these used 14 vCPU-minutes."]}}